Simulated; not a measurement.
{"film": "amorphous Si₂N₂O", "guest": "Zn", "method": "Plane-wave PAW DFT in our DFT code, at Γ, in fixed periodic cells with one added atom of the guest. Many starts were proposed by a learned potential, and r²SCAN found every structure here, with a cutoff of 330 eV, coarse grids and a held total spin. Energies are single points at those structures, with a free spin and the program's search for lower electronic states, in r²SCAN, r²SCAN+rVV10 and PBEsol at 570 eV, and in HSE06 and DD-PBE0 at 510 eV. (The cutoffs are smooth, and the program's warnings quote their upper ends, 10% higher.) Another method may prefer another site, spin or path than r²SCAN's. DD-PBE0 is PBE0 with 1/ε∞ of exact exchange, here 0.3. A full shell with a wide gap was tested for a magnetic state only in r²SCAN. There is no spin–orbit coupling, and no thermal or zero-point term. A cell's highest filled and lowest empty Kohn–Sham levels are given where they lie at the guest, shifted for its images, which can put them outside the gap.", "cells": "The film is modelled by 6 periodic cells, with no surface, which were chosen from 32 for a low energy, a wide gap and few dangling bonds. First the learned potential PET-MAD-S 1.6 quenched 1 from the melt at a median rate of about 60 K/ps, with springs to keep hot anions from pairing; learned NEP potentials quenched 5 from the melt at a median rate of about 4 K/ps and a chosen density, with springs against gas molecules, and the learned PET-MAD-S 1.6 annealed those. r²SCAN, in an earlier build of our DFT code, then aged each by keeping whichever of over 100 local disturbances lowered it, and r²SCAN+rVV10 relaxed it to zero stress. This record uses 3 of them.", "check_against_measurements": "We found no measured energy of solution or charge level to check these against. Ten ions' bonds in silica, two silicate glasses and As₂Se₃ were a mean of 3.7% from those in X-ray absorption, and mostly too long, which missed our mark of 3%. The measured ions have compensating charges nearby, which these lack, and six are in a glass of another composition.", "known_errors": "Cells scatter by a median 0.14 eV, and in 10 trials another seed's first search moved the stablest energy by a mean of 0.15 eV (each about 6% of a typical one), and at worst by 0.65 eV. In cells four times as large, 9 energies at charge +1 moved by a mean of 0.02 eV (about 1%), 16 at +2 by 0.10 eV (2%), and 10 at higher charges by 0.25 eV (5%), and at worst by 0.53 eV. About a tenth of charged sites have a potential that is centred away from the guest, and can be further off. VASP's r²SCAN, at the same structures, differed from 21 energies of solution by a mean of 0.04 eV (1.5%). A search twice as hard found a site over 0.1 eV lower for 16 of 81 charges, and ended that much higher for 3. Real films have rarer and deeper sites, and other defects, than a few small cells do, and their density may differ.", "film_alone": {"atoms_in_a_cell": {"N": 44, "O": 22, "Si": 44}, "density_g_per_cm3": 2.84, "r²SCAN_permittivity_at_Γ_as_a_median_of_three_cells": {"static": 6.3, "optical": 3.3}, "gap_at_Γ_eV": {"r²SCAN": 3.74, "r²SCAN+rVV10": 3.68, "PBEsol": 3.19, "HSE06": 4.68, "DD-PBE0": 5.89}, "flaws_summed_over_these_cells": {"O with 3 bonds": 1, "Si with 5 bonds": 1, "N with 4 bonds": 1, "N with 2 bonds": 1}}, "definitions": "An energy of solution is that of moving one atom from its own crystal (hcp Zn, relaxed in each semilocal method on a dense mesh), or from the vacuum, to the lowest site found in a cell. Any electrons go to or from the middle of that method's gap. A real contact sets another Fermi level, and each eV higher adds the charge × 1 eV, so a negative energy needn't mean that the metal dissolves. A charge is the whole cell's, and needn't be the guest's oxidation state. Its images are corrected by Kumagai and Oba's scheme. Charges from 0 to +2 were tried. A learned potential relaxed over 100 starts in a cell, in its voids and its bonds, and at each charge r²SCAN relaxed the lowest few and some others. In cell 1 r²SCAN also started from low sites found there for Mg. The guest replaces no atom, so a slow reaction with the film could end lower. A charge has values only if r²SCAN leaves no loose electron, hole or spin in the film in at least half of the cells, though the film's own bonds may take up or give a pair of electrons. A level under 0 or over the gap lies in a band. Two of the film's atoms count as bonded up to 0.33 Å over their covalent radii's sum, unless both are Si, Ge, B or P and they share two or more N, O or C neighbours. A bond is listed as broken or made only if their distance also changes by over 0.5 Å, and a metal's contacts with metals, Si or Ge aren't listed.", "stablest_charge_at_mid-gap": {"r²SCAN": "0", "r²SCAN+rVV10": "0", "PBEsol": "0", "HSE06": "0", "DD-PBE0": "0"}, "its_mean_energy_of_solution_eV": {"from_its_crystal": {"r²SCAN": 0.79, "r²SCAN+rVV10": 0.68, "PBEsol": 0.89}, "from_the_free_atom": {"r²SCAN": -0.68, "r²SCAN+rVV10": -1.01, "PBEsol": -0.7, "HSE06": -0.34, "DD-PBE0": -0.39}}, "mean_charge_levels_over_the_valence_edge_eV": {"r²SCAN": {"+2/0": 1.08}, "r²SCAN+rVV10": {"+2/0": 1.07}, "PBEsol": {"+2/0": 0.95}, "HSE06": {"+2/0": 1.75}, "DD-PBE0": {"+2/0": 2.4}}, "methods_agree_on": {"the_stablest_charge": true, "the_sign_from_its_crystal": true, "the_sign_from_the_free_atom": true}, "by_charge": {"0": {"mean_from_its_crystal_eV": {"r²SCAN": 0.79, "r²SCAN+rVV10": 0.68, "PBEsol": 0.89}, "mean_from_the_free_atom_eV": {"r²SCAN": -0.68, "r²SCAN+rVV10": -1.01, "PBEsol": -0.7, "HSE06": -0.34, "DD-PBE0": -0.39}, "r²SCAN_lowest_sites": {"cell 1": {"from_its_crystal_eV": 1.74, "film's_bonds_changed": "none", "neighbours_Å": "none (the nearest is O at 2.69)", "guest's_Bader_charge_e": 0.16, "cell's_moment_μB": 0, "highest_filled_level": {"over_the_film's_valence_edge_eV": 1.38, "share_on_the_guest": 0.64}, "atoms_within_3.6_Å_of_the_guest_xyz": "O -1.93 1.84 0.36; O -0.04 -1.64 -2.19; O -1.51 -1.99 1.28; Si 2.66 1.70 0.25; O 2.58 0.93 1.66; Si -1.18 2.53 1.63; N 3.00 0.61 -1.05; O 0.12 2.08 2.51; N 1.56 2.93 -0.28; O -0.70 2.85 -1.74; Si 1.26 -2.58 -1.87; N 3.03 -1.59 0.67; N 1.19 -3.26 -0.32; N 0.94 -2.21 2.56; Si 1.90 -2.80 1.18"}, "cell 2": {"from_its_crystal_eV": 0.47, "film's_bonds_changed": {"broken": {"Si–N": 1, "Si–O": 3}, "made": {"Si–N": 1, "Si–Si": 1}}, "neighbours_Å": "O 1.83, O 1.90, N 1.97", "cell's_moment_μB": 0, "atoms_within_3.6_Å_of_the_guest_xyz": "O -0.30 -0.49 1.74; O -0.26 0.54 -1.81; N 1.90 -0.45 -0.24; Si 0.39 -0.39 -2.91; Si 2.63 0.46 -1.40; O 0.72 -1.87 -2.33; Si -0.54 -1.90 2.46; N -2.90 1.01 -0.82; Si 2.98 -0.84 0.99; N 2.26 2.17 -1.44; N 0.67 -3.41 0.04; O 2.61 0.06 2.30"}, "cell 3": {"from_its_crystal_eV": 0.16, "film's_bonds_changed": {"broken": {"Si–N": 4, "Si–O": 2}, "made": {"Si–N": 2, "Si–O": 2, "Si–Si": 1}}, "neighbours_Å": "N 1.89, N 1.89, N 1.92", "cell's_moment_μB": 0, "highest_filled_level": {"over_the_film's_valence_edge_eV": -0.79, "share_on_the_guest": 0.05}, "lowest_empty_level": {"over_the_film's_valence_edge_eV": 3.21, "share_on_the_guest": 0.04}, "atoms_within_3.6_Å_of_the_guest_xyz": "N 0.98 -1.60 -0.24; N 0.75 1.49 0.90; N -1.52 0.51 -1.06; Si -2.59 1.14 0.04; Si 2.56 -1.49 0.35; Si 2.38 1.34 1.24; Si -1.12 1.27 -2.48; N 3.00 0.21 -0.01; Si 0.41 -2.70 -1.35; Si -0.19 2.75 1.43; Si 0.33 -0.47 -3.10; N -0.58 -1.87 -2.50; N -2.95 -0.09 1.22; N -1.87 2.51 0.97; O -0.14 2.55 -2.23; N 1.87 0.28 -2.87; Si 3.02 0.86 -1.69; N -0.99 0.29 3.45"}}}, "+1": {"mean_from_its_crystal_eV": {"r²SCAN": 1.99, "r²SCAN+rVV10": 1.85, "PBEsol": 1.97}, "mean_from_the_free_atom_eV": {"r²SCAN": 0.52, "r²SCAN+rVV10": 0.16, "PBEsol": 0.39, "HSE06": 0.73, "DD-PBE0": 0.64}, "r²SCAN_lowest_sites": {"cell 1": {"from_its_crystal_eV": 2.27, "charge_correction_in_that_eV": 0.28, "film's_bonds_changed": {"broken": {"Si–O": 1}}, "neighbours_Å": "O 1.82, O 1.98, N 2.01", "guest's_Bader_charge_e": 1.31, "cell's_moment_μB": 1.0, "guest's_Hirshfeld_moment_μB": 0.02, "highest_filled_level": {"over_the_film's_valence_edge_eV": 0.85, "share_on_the_guest": 0.02}, "atoms_within_3.6_Å_of_the_guest_xyz": "O 1.19 1.37 0.06; O 0.15 -1.85 0.70; N -1.98 0.22 -0.31; N -1.08 -1.89 -1.73; Si -2.01 1.99 -0.37; Si 0.81 2.56 1.07; Si -1.10 -2.69 -0.11; O -0.58 2.15 1.87; Si -2.29 -0.63 -1.87; Si 0.93 -2.47 2.08; Si -3.32 -0.79 0.30; O 1.62 -1.50 -2.66; N -2.57 -2.29 0.82; N -1.67 0.27 -3.14"}, "cell 2": {"from_its_crystal_eV": 1.7, "charge_correction_in_that_eV": 0.35, "film's_bonds_changed": {"broken": {"Si–O": 1}}, "neighbours_Å": "O 1.90, N 2.04, N 2.10, O 2.27", "guest's_Bader_charge_e": 1.33, "cell's_moment_μB": 1.0, "guest's_Hirshfeld_moment_μB": 0.01, "atoms_within_3.6_Å_of_the_guest_xyz": "O 0.24 -1.71 -0.78; N -1.55 0.97 0.90; N 2.02 0.03 -0.56; O -0.63 1.50 -1.58; O 1.54 0.94 1.81; Si -1.80 2.11 -0.54; Si 2.28 -1.79 -0.71; Si 2.71 1.06 0.68; Si -3.19 0.29 0.48; Si -1.41 1.59 2.59; Si 2.60 0.67 -2.07; Si 0.25 -2.89 -1.91; Si -0.15 1.48 -3.21"}, "cell 3": {"from_its_crystal_eV": 2.02, "charge_correction_in_that_eV": 0.28, "film's_bonds_changed": "none", "neighbours_Å": "N 1.92, N 2.10", "guest's_Bader_charge_e": 0.65, "cell's_moment_μB": 1.0, "guest's_Hirshfeld_moment_μB": 0.48, "highest_filled_level": {"over_the_film's_valence_edge_eV": 0.47, "share_on_the_guest": 0.5}, "lowest_empty_level": {"over_the_film's_valence_edge_eV": 1.88, "share_on_the_guest": 0.41}, "atoms_within_3.6_Å_of_the_guest_xyz": "N -1.89 -0.11 -0.29; N 0.28 1.28 1.64; O -0.69 -1.89 1.67; Si -2.00 -0.21 -1.95; Si 0.77 -2.44 1.23; N 1.21 2.45 -0.80; N 0.83 -2.73 -0.50; Si -0.40 2.46 -1.55; Si 0.91 0.12 2.79; Si 1.13 2.62 0.96; N -1.17 1.23 -2.51; O -1.38 2.75 -0.28; N 1.71 -1.35 2.23; Si -3.04 0.23 0.85; Si 0.19 -2.48 -2.05; N -1.37 -1.78 -2.47; Si -1.17 1.61 2.75"}}}, "+2": {"mean_from_its_crystal_eV": {"r²SCAN": 2.37, "r²SCAN+rVV10": 2.21, "PBEsol": 2.17}, "mean_from_the_free_atom_eV": {"r²SCAN": 0.9, "r²SCAN+rVV10": 0.52, "PBEsol": 0.59, "HSE06": 0.84, "DD-PBE0": 0.69}, "r²SCAN_lowest_sites": {"cell 1": {"from_its_crystal_eV": 2.87, "charge_correction_in_that_eV": 1.1, "film's_bonds_changed": "none", "neighbours_Å": "N 1.95, N 2.04, O 2.06, N 2.29", "guest's_Bader_charge_e": 1.25, "cell's_moment_μB": 0, "atoms_within_3.6_Å_of_the_guest_xyz": "N -1.10 0.10 1.60; N -0.18 -1.40 -1.48; O 1.54 1.07 -0.83; N 1.25 -1.62 1.03; Si 1.35 -2.22 -0.65; Si -1.39 1.87 1.68; O -1.01 2.70 0.31; Si -1.87 -1.94 -1.37; N -2.87 -0.89 -0.38; O -1.12 -2.65 1.03; Si 3.02 0.26 -0.54; Si -2.86 -0.21 1.20; Si 2.28 -0.63 2.05; Si 1.19 1.71 -2.35; Si -0.34 -0.26 3.19; N 1.22 0.37 2.97; Si 0.18 -2.59 2.02; N 2.80 -1.35 -1.09; Si 0.27 -1.10 -3.20; O -0.15 2.56 -2.25; N 3.31 0.39 1.13; N 0.90 0.44 -3.44"}, "cell 2": {"from_its_crystal_eV": 1.75, "charge_correction_in_that_eV": 1.09, "film's_bonds_changed": "none", "neighbours_Å": "O 1.90, N 2.00, N 2.12, O 2.34", "guest's_Bader_charge_e": 1.33, "cell's_moment_μB": 0, "atoms_within_3.6_Å_of_the_guest_xyz": "O 0.30 -1.68 -0.83; N -1.52 0.99 0.84; N 2.02 0.16 -0.63; O -0.62 1.53 -1.66; O 1.55 0.88 1.81; Si -1.77 2.13 -0.60; Si 2.27 -1.73 -0.78; Si 2.72 1.06 0.70; Si -3.16 0.29 0.41; Si -1.39 1.63 2.53; Si 2.45 0.79 -2.15; Si 0.28 -2.85 -2.00; N 2.51 -2.42 0.77"}, "cell 3": {"from_its_crystal_eV": 2.51, "charge_correction_in_that_eV": 1.01, "film's_bonds_changed": {"broken": {"Si–N": 1}, "made": {"Si–O": 1}}, "neighbours_Å": "N 1.88, N 1.98, N 2.03", "guest's_Bader_charge_e": 1.16, "cell's_moment_μB": 0, "highest_filled_level": {"over_the_film's_valence_edge_eV": -1.86, "share_on_the_guest": 0.03}, "atoms_within_3.6_Å_of_the_guest_xyz": "N -1.82 -0.04 -0.45; N 0.93 -1.65 -0.57; N 0.40 1.30 1.51; O -0.58 -1.84 1.62; Si 0.88 -2.25 1.04; Si -1.93 -0.11 -2.10; Si 1.04 0.17 2.71; N 1.34 2.41 -0.93; O -1.24 2.69 -0.36; Si 0.33 -2.18 -2.04; Si -0.27 2.50 -1.67; Si 1.26 2.65 0.83; Si -2.97 0.25 0.72; N 1.83 -1.30 2.16; N -1.05 1.31 -2.65; Si -1.09 1.61 2.65; N -1.23 -1.65 -2.62; N -2.58 1.60 1.79; N -0.47 0.27 3.48"}}}}, "doubts": ["Some of these results are doubtful; see the notes after them."], "notes_on_the_results": {"doubts": ["No lower charge than the stablest was tried.", "At charge 0 in cell 2, the guest binds to or undoes a flaw of the cell's own (O with 3 bonds, Si with 5 bonds), which may hold some of the charge, and may be rarer in a real film.", "At charge 0 in cell 2, the film ends 0.26 eV lower in r²SCAN once the guest is taken out again, and that gain isn't counted.", "At charge 0 in cell 3, the guest binds to or undoes a flaw of the cell's own (N with 2 bonds), which may hold some of the charge, and may be rarer in a real film.", "At charge +1 in cell 2, the guest binds to or undoes a flaw of the cell's own (O with 3 bonds), which may hold some of the charge, and may be rarer in a real film.", "At charge +1 in cell 3, the guest binds to or undoes a flaw of the cell's own (N with 2 bonds), which may hold some of the charge, and may be rarer in a real film.", "At charge +2 in cell 3, the guest binds to or undoes a flaw of the cell's own (N with 2 bonds), which may hold some of the charge, and may be rarer in a real film."]}, "run_times": ["the guest's starting places, by geometry alone, 3 runs: 19 to 40 s each on 4 vCPUs (Intel Xeon).", "relaxations with a learned potential, and not DFT, 18 runs (111 atoms): 5 to 25 s each on one shared H100.", "relaxations at each charge, in r²SCAN at the searches' cutoff, in our DFT code, 3 runs (111 atoms): 1,030 to 2,221 s each on 8 vCPUs (AMD EPYC 9755, Intel Xeon).", "relaxations at each charge, in r²SCAN at the searches' cutoff, in our DFT code, 5 runs (111 atoms): 72 to 308 s each on 4 vCPUs (AMD EPYC 9755, Intel Xeon).", "relaxations of the film with the guest taken out, in r²SCAN at the searches' cutoff, in our DFT code, 4 runs (110 atoms): 152 to 364 s each on 4 vCPUs (AMD EPYC 9755, Intel Xeon).", "single points in r²SCAN, with the search for lower states, in our DFT code, 3 runs (110 atoms): 60 to 418 s each on 8 vCPUs (AMD EPYC 9755, Intel Xeon).", "single points in r²SCAN, then r²SCAN+rVV10, then PBEsol, with the search for lower states, in our DFT code, 12 runs (110 to 111 atoms): 54 to 515 s each on 8 vCPUs (AMD EPYC, AMD EPYC 9755, Intel Xeon).", "single points in HSE06, then DD-PBE0, with the search for lower states, in our DFT code, 3 runs (110 atoms): 12 to 15 s each on one H200.", "single points in HSE06, then DD-PBE0, with the search for lower states, in our DFT code, 9 runs (111 atoms): 14 to 32 s each on one H100.", "the free atom in r²SCAN, in our DFT code (1 atoms): 19 s on 8 vCPUs (AMD EPYC).", "the free atom in r²SCAN+rVV10, in our DFT code (1 atoms): 18 s on 8 vCPUs (AMD EPYC).", "the free atom in PBEsol, in our DFT code (1 atoms): 8 s on 8 vCPUs (AMD EPYC).", "the free atom in HSE06, in our DFT code (1 atoms): 29 s on 8 vCPUs (AMD EPYC).", "the free atom in DD-PBE0, in our DFT code (1 atoms): 28 s on 8 vCPUs (AMD EPYC).", "the guest's own crystal, relaxed in r²SCAN, in our DFT code (2 atoms): 11 s on 8 vCPUs (AMD EPYC).", "the guest's own crystal, relaxed in r²SCAN+rVV10, in our DFT code (2 atoms): 12 s on 8 vCPUs (AMD EPYC).", "the guest's own crystal, relaxed in PBEsol, in our DFT code (2 atoms): 8 s on 8 vCPUs (AMD EPYC)."]}